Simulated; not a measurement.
{"formula": "LiGaO2", "space_group": "Pna2_1", "property": "Raman spectrum", "method": {"name": "harmonic modes at Γ, from force constants, Born charges and Raman tensors by perturbation theory in r²SCAN, with Placzek's formula for a powder's areas at 532 nm and 300 K, off resonance", "program": "Our DFT code, with our own scripts for the modes, their symmetries and their areas", "known_error": "In our tests on 40 insulators, half of 110 measured Raman lines were met within 1.4%, and nine in ten within 7%; the line of largest area was the one that is measured strongest in 8 of 10 crystals (whose spectra we took from memory), and no efficiency was set against a measured one."}, "notes": ["Strongest means of largest area. Widths aren't calculated, and a narrow line may stand taller.", "Only a few kinds of bond are examined in naming a mode's motion, so it may also stretch others.", "Stability away from Γ wasn't calculated.", "The remaining notes are on the crystal's structure and ground state.", "The gap in r²SCAN is typically 20 to 30% too narrow, by our tests."], "caution": "The crystal's structure or ground state is in some doubt; see the notes after the results.", "structure": {"cell": {"a": 5.395, "b": 6.351, "c": 5.008}, "sites": [["Li", "4a", 0.0821, 0.1244, 0], ["Ga", "4a", 0.0827, 0.6261, -0.0043], ["O", "4a", 0.0699, 0.6133, 0.6259], ["O", "4a", 0.0912, 0.1375, 0.6052]], "relaxed_in": "r²SCAN", "starting_structure": "a measured one from the Crystallography Open Database"}, "values": {"lines_allowed_by_symmetry": 45, "strongest_line_cm-1": 508, "strongest_line_percent_of_area": 42, "strongest_line_efficiency_1e-9_per_cm_per_sr": 78, "total_efficiency_1e-9_per_cm_per_sr": 190, "lines": [{"frequency_cm-1": 127, "symmetry": "A1", "area_percent_of_strongest": 9, "kinetic_energy_and_motion": "Ga 81%, O 18%"}, {"frequency_cm-1": 135, "symmetry": "A2", "area_percent_of_strongest": "<1", "kinetic_energy_and_motion": "Ga 77%, O 21%"}, {"frequency_cm-1": 138, "symmetry": "B1", "area_percent_of_strongest": "<1", "kinetic_energy_and_motion": "Ga 67%, O 27%"}, {"frequency_cm-1": 152, "symmetry": "A2", "area_percent_of_strongest": "<1", "kinetic_energy_and_motion": "Ga 77%, O 20%"}, {"frequency_cm-1": 202, "symmetry": "B1", "area_percent_of_strongest": 1, "kinetic_energy_and_motion": "Ga 66%, O 26%"}, {"frequency_cm-1": 204, "symmetry": "B2", "area_percent_of_strongest": "<1", "kinetic_energy_and_motion": "Ga 65%, O 29%"}, {"frequency_cm-1": 214, "symmetry": "A1", "area_percent_of_strongest": "<1", "kinetic_energy_and_motion": "Ga 77%, O 18%"}, {"frequency_cm-1": 245, "symmetry": "A2", "area_percent_of_strongest": "<1", "kinetic_energy_and_motion": "O 53%, Ga 41%"}, {"frequency_cm-1": 246, "symmetry": "B2", "area_percent_of_strongest": "<1", "kinetic_energy_and_motion": "Ga 89%"}, {"frequency_cm-1": 252, "symmetry": "A1", "area_percent_of_strongest": 4, "kinetic_energy_and_motion": "O 76%, Li 20%"}, {"frequency_cm-1": 287, "symmetry": "A2", "area_percent_of_strongest": 2, "kinetic_energy_and_motion": "Ga 48%, O 45%"}, {"frequency_cm-1": 299, "symmetry": "B1", "area_percent_of_strongest": "<1", "kinetic_energy_and_motion": "O 71%, Ga 21%"}, {"frequency_cm-1": 305, "symmetry": "A1", "area_percent_of_strongest": 2, "kinetic_energy_and_motion": "O 68%, Ga 21%"}, {"frequency_cm-1": 315, "symmetry": "B1", "area_percent_of_strongest": 1, "kinetic_energy_and_motion": "O 60%, Li 23%, Ga 17%"}, {"frequency_cm-1": 318, "symmetry": "A2", "area_percent_of_strongest": "<1", "kinetic_energy_and_motion": "O 67%, Li 32%"}, {"frequency_cm-1": 322, "symmetry": "B2", "area_percent_of_strongest": "<1", "kinetic_energy_and_motion": "O 87%"}, {"frequency_cm-1": 363, "symmetry": "B2", "area_percent_of_strongest": "<1", "kinetic_energy_and_motion": "O 68%, Li 21%"}, {"frequency_cm-1": 410, "symmetry": "A1", "area_percent_of_strongest": 2, "kinetic_energy_and_motion": "Li 83%; stretches Li–O"}, {"frequency_cm-1": 411, "symmetry": "A2", "area_percent_of_strongest": "<1", "kinetic_energy_and_motion": "Li 72%, O 27%; stretches Li–O"}, {"frequency_cm-1": 424, "symmetry": "B1", "area_percent_of_strongest": 1, "kinetic_energy_and_motion": "Li 70%, O 28%; stretches Li–O"}, {"frequency_cm-1": 425, "symmetry": "A1", "area_percent_of_strongest": 2, "kinetic_energy_and_motion": "Li 80%, O 19%; stretches Li–O"}, {"frequency_cm-1": 426, "symmetry": "B2", "area_percent_of_strongest": "<1", "kinetic_energy_and_motion": "Li 91%; stretches Li–O"}, {"frequency_cm-1": 445, "symmetry": "A2", "area_percent_of_strongest": "<1", "kinetic_energy_and_motion": "Li 67%, O 25%"}, {"frequency_cm-1": 447, "symmetry": "B2", "area_percent_of_strongest": 1, "kinetic_energy_and_motion": "Li 83%; stretches Li–O"}, {"frequency_cm-1": 456, "symmetry": "A1", "area_percent_of_strongest": 3, "kinetic_energy_and_motion": "Li 90%; stretches Li–O"}, {"frequency_cm-1": 458, "symmetry": "A2", "area_percent_of_strongest": "<1", "kinetic_energy_and_motion": "Li 73%, O 23%; stretches Li–O"}, {"frequency_cm-1": 464, "symmetry": "B1", "area_percent_of_strongest": "<1", "kinetic_energy_and_motion": "Li 82%, O 15%; stretches Li–O"}, {"frequency_cm-1": 466, "symmetry": "B1", "area_percent_of_strongest": "<1", "kinetic_energy_and_motion": "Li 79%; stretches Li–O"}, {"frequency_cm-1": 475, "symmetry": "B2", "area_percent_of_strongest": "<1", "kinetic_energy_and_motion": "Li 78%; stretches Li–O"}, {"frequency_cm-1": 496, "symmetry": "A2", "area_percent_of_strongest": 4, "kinetic_energy_and_motion": "O 61%, Li 30%; stretches Li–O and Ga–O"}, {"frequency_cm-1": 500, "symmetry": "A1", "area_percent_of_strongest": 46, "kinetic_energy_and_motion": "O 79%, Ga 16%; stretches Ga–O"}, {"frequency_cm-1": 507, "symmetry": "B1", "area_percent_of_strongest": 31, "kinetic_energy_and_motion": "O 74%; stretches Ga–O and Li–O"}, {"frequency_cm-1": 508, "symmetry": "A1", "area_percent_of_strongest": 100, "kinetic_energy_and_motion": "O 93%; stretches Ga–O"}, {"frequency_cm-1": 522, "symmetry": "B2", "area_percent_of_strongest": 4, "kinetic_energy_and_motion": "O 76%, Ga 19%; stretches Ga–O"}, {"frequency_cm-1": 541, "symmetry": "B2", "area_percent_of_strongest": "<1", "kinetic_energy_and_motion": "O 83%; stretches Ga–O"}, {"frequency_cm-1": 561, "symmetry": "A2", "area_percent_of_strongest": "<1", "kinetic_energy_and_motion": "O 76%, Ga 20%; stretches Ga–O"}, {"frequency_cm-1": 568, "symmetry": "B1", "area_percent_of_strongest": "<1", "kinetic_energy_and_motion": "O 81%, Ga 15%; stretches Ga–O"}, {"frequency_cm-1": 639, "symmetry": "A1", "area_percent_of_strongest": 7, "kinetic_energy_and_motion": "O 88%; stretches Ga–O"}, {"frequency_cm-1": 649, "symmetry": "A2", "area_percent_of_strongest": 4, "kinetic_energy_and_motion": "O 90%; stretches Ga–O"}, {"frequency_cm-1": 650, "symmetry": "A1", "area_percent_of_strongest": 4, "kinetic_energy_and_motion": "O 91%; stretches Ga–O"}, {"frequency_cm-1": 651, "symmetry": "B1", "area_percent_of_strongest": 2, "kinetic_energy_and_motion": "O 89%; stretches Ga–O"}, {"frequency_cm-1": 653, "symmetry": "B2", "area_percent_of_strongest": 1, "kinetic_energy_and_motion": "O 91%; stretches Ga–O"}, {"frequency_cm-1": 708, "symmetry": "B1", "area_percent_of_strongest": "<1", "kinetic_energy_and_motion": "O 92%; stretches Ga–O"}, {"frequency_cm-1": 715, "symmetry": "A2", "area_percent_of_strongest": "<1", "kinetic_energy_and_motion": "O 91%; stretches Ga–O"}, {"frequency_cm-1": 715, "symmetry": "B2", "area_percent_of_strongest": "<1", "kinetic_energy_and_motion": "O 99%; stretches Ga–O"}], "optical_modes_by_where_symmetry_allows_them": {"Raman": "12A2", "Raman and infrared": "11A1 + 11B1 + 11B2"}, "mean_electronic_permittivity": 3.11}, "measured": ["Measured: electronic permittivity 3.05 (along a).", "Measured: electronic permittivity 3.03 (along a, by spectroscopic ellipsometry)."], "ground_state": {"method": "r²SCAN", "program": "our DFT code", "energy_above_hull_meV_per_atom": 0, "magnetic_order": "none"}, "notes_on_the_results": {"notes": ["A spectrum might not resolve the strongest and the line at 506.7 cm⁻¹. As one line, they would have an efficiency of 103 × 10⁻⁹ per cm and steradian, but only vibrations that symmetry makes equal count as one line here.", "In the vibration at 508 cm⁻¹, with the largest move of an atom taken as 0.1 Å, the first-order changes of length include +0.01 to +0.07 Å for Ga–O (1.84 to 1.85 Å long) and −0.07 to −0.02 Å for Li–O (1.96 to 1.98 Å long, and changing most at 1.98).", "For the three strongest lines, the sites with at least 15% of the kinetic energy are: O2 (83%) in the A1 line at 508 cm⁻¹; O1 (76%) and Ga (16%) in the A1 line at 500 cm⁻¹; O2 (70%) in the B1 line at 507 cm⁻¹. An element's sites are numbered in the structure's order.", "Polar modes are given at their transverse frequencies, with only the Raman area that is scattered within about 15 cm⁻¹ of those. Their longitudinal and oblique waves scatter at other frequencies, up to 777 cm⁻¹, and are left out of the lines, the total and the shares.", "The remaining notes are on the crystal's structure and ground state.", "Only estimates put some other structures of this formula higher, so one may still be lower. They rest partly on a stored DFT result in ABINIT's r²SCAN, shifted by a fit to the scale of our DFT code's r²SCAN, and partly on a structure that a learned potential relaxed, and DFT didn't."]}, "run_times": {"this_property": ["Our DFT code, r²SCAN DFPT Γ-point phonons, permittivity and Born charges with their ground state (16 atoms, 54 k-points, further k-points of its own for the field's response): 2.0 min on 4 vCPUs (Intel Xeon Platinum 8259CL).", "Our DFT code, r²SCAN DFPT Raman tensors and χ⁽²⁾ with their ground state (16 atoms, 3×3×3 k-mesh, 100-point k-mesh for the density and further k-points of its own for the field's response): 30 s on 16 vCPUs (AMD EPYC).", "Together these used 16 vCPU-minutes."]}}